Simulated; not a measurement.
{"property": "core-level binding energies and their shifts (XPS)", "surface": "bare Ge(100), with buckled dimers (p(2×2))", "species": "What this step leaves on the surface.", "step": "Dissociative adsorption, on bare Ge(100), with buckled dimers (p(2×2)): MeOH dissociates at a bond to H", "equation": "MeOH → OMe* + H*", "notation": "A star marks what is bound to the surface.", "molecules": ["MeOH, methanol"], "structure_from": "r²SCAN+rVV10 in our DFT code relaxed it, after a search with a learned potential. In that functional the step's energy is -1.46 eV, where a negative one is downhill. That doesn't show that the step occurs, and the product may have lower forms.", "series": ["Core levels after a step on several surfaces: MeOH dissociates at a bond to H, changing the surface", "Core levels after a step on bare Ge(100), with buckled dimers (p(2×2)): HY dissociates at a bond to H, changing the molecule HY"], "slab": "The slab was cut from the bulk crystal, with 7 atomic layers and an H-capped back. The lowest 2 layers and their H are held. Here its cell has 56 Ge, 20 H, C and O in all, on 1.28 nm², which makes 0.78 of the added species per nm². The p(2×2) buckling stands in for the real face's closely related c(4×2).", "definition": "A binding energy is the energy that takes one electron out of that atom's core shell, with the other electrons relaxed and the nuclei held, as in the main line of an X-ray photoelectron spectrum (XPS). It counts from the clean face's vacuum level, with the substrate's own lines held where they are on the clean face, as spectra are aligned in practice. A measured spectrum counts from the sample's Fermi level, and so lies several eV lower, so it's the distances between the lines here, the substrate's included, that compare with one. A shift is this line less the other, so that a positive one is a higher binding energy. Its initial-state part is the change in the depth of the shell's Kohn–Sham level without a hole, and its final-state part is the rest, which is negative where the hole is better screened. Satellites, multiplets and vibrations are left out.", "method": "Plane-wave PAW DFT in VASP 6.6.1, in r²SCAN, HSE06 and PBEsol, all on that one structure, with a cutoff of 450 eV, real-space projectors, Gaussian smearing of 0.05 eV, a shifted 2×2 mesh, and the Coulomb kernel cut off across the vacuum. The PAW files are Ge_d, H, C and O. Each energy is the difference of two self-consistent total energies, with and without the hole (ΔSCF). The hole is spherical and has no spin, and the rest of the core is frozen. The runs have no spin. The electron leaves the slab. Our own classical correction turns the thin slab, with a hole in every cell, into a thick solid with one hole. It treats the hole as a charge in a layered dielectric (after Komsa and Pasquarello, Phys. Rev. Lett. 110, 095505, 2013), whose permittivity is the slab's own answer to a field in r²SCAN. With a hole the bands' fillings are held, with few or no empty bands, so VASP's warnings of too few bands and of their order are expected. The energy is minimised until a step gains under 3 meV, or for at most 16 steps (twice, if those still gain over 30), in PBEsol from the ground state's orbitals, and then in each other functional from the last one's. That aims at the state which grows out of the ground state, though where the hole pulls an empty level down, electrons can drift into it. Ge's 3d shell is in the valence, so a hole in its 3p shell stands in for one in 3d. HSE06 took one point of that mesh, plus r²SCAN's change from there to the whole mesh. Charges are Bader's, from critic2, and count the hole's own. They're only a rough guide to a shift, since a hole makes its atom's basin swell, and the border between two atoms of one element moves easily. So a species' gain of Bader electrons overstates what the hole draws from the slab, most of all where its atom is bonded to the surface. A bond here is a distance within about 0.4 Å of the sum of two covalent radii.", "scale": "The calculation gives only differences, so each functional is made to match one measured line of each element, which no shift depends on: O 1s at 539.9 eV in H2O gas (as given by Ozaki et al., 2016); C 1s at 290.84 eV in CH4 gas (as given by Wang and Chong, 2025); Ge 3d5/2 at 36.85 eV in GeH4 gas (our estimate from the unresolved doublet's 36.9 eV in Perry and Jolly, 1973, on a later calibration).", "known_errors": "Our lab check was on bare and ended faces of Si, Ge, diamond and SiC, small organic molecules on Si and Ge, and bare III–V faces. r²SCAN missed 31 measured shifts between two lines of one element in one sample by 0.12 eV on average, or 25% of their mean size (HSE06 by 0.12 eV and PBEsol by 0.14 eV), and by 0.6 at most, and had the right sign in 24 of the 25 of 0.2 eV or more. It missed 6 distances between lines of unlike elements by 0.17 eV on average, or 0.06% (HSE06 by 0.16 eV and PBEsol by 0.24 eV), and by 0.3 at most. In a change of those from one species or surface to another it missed by 0.23 eV, or 25% of the changes' mean size. That met our own marks. On the molecules by which we chose the PAW files, r²SCAN's shifts differed on average from those of all-electron PySCF, whose whole core relaxes, by 0.03 eV for O (2%; 8 molecules; 0.05 eV in the final-state part alone), 0.05 eV for C (1%; 10 molecules; 0.03 eV in the final-state part alone) and 0.04 eV for Ge (1%; 5 molecules; 0.10 eV in the final-state part alone). In tests on a few insulators and semiconductors, a line moved by 0.03 eV on average and 0.16 at most with the holes twice as far apart, at the same coverage (21 holes, in PBEsol); by 0.03 eV on average and 0.10 at most with a thicker slab (9 holes, in PBEsol); by 0.01 eV on average and 0.08 at most with a finer k-mesh (15 holes, in PBEsol); by 0.03 eV on average and 0.13 at most with a cutoff of 600 eV and exact projectors (9 holes, in r²SCAN). No shift of a surface species from a free molecule was checked against measurements, and such a one also has the error of the face's vacuum level. The lines are for this coverage, and include the field of the species in the other cells. In three PBEsol tests outside metals, a quarter of the coverage moved a line by 0.14 to 0.37 eV, or 14 to 27% of the species' change to the vacuum level. A line also depends on its structure: bonds 0.02 Å shorter moved one molecule's Hf 4f by 0.22 eV.", "substrate": {"about": "Its own lines are of a hole on one atom near the clean slab's middle, which is only 4 Å under its outermost atoms, moved by their initial-state shifts to the mean of that element's atoms there.", "binding_energy_eV": {"Ge 3d5/2": {"r²SCAN": 33.8, "HSE06": 33.82, "PBEsol": 33.82}}, "standard_deviation_of_those_atoms'_levels_in_r²SCAN_eV": {"Ge": 0.07}, "electronic_permittivity_in_the_slab's_middle_in_r²SCAN": 15.8, "change_of_the_vacuum_level_from_the_clean_face's_in_r²SCAN_eV": 0.07}, "lines": [{"line": "O 1s", "atom": "O1", "which_is": "O in CH3O, bonded to C, and to Ge of the surface", "atoms_like_it_with_itself": 1, "bond_lengths_ang": {"C": [1.42], "surface Ge": [1.79]}, "height_over_the_clean_face's_outermost_heavy_atom_ang": 1.2, "binding_energy_eV": {"r²SCAN": 535.8, "HSE06": 535.72, "PBEsol": 535.87}, "shifts": [{"from": "free MeOH's O bonded to H and C", "eV": {"r²SCAN": -3.31, "HSE06": -3.37, "PBEsol": -3.31}, "initial-state_part_in_r²SCAN_eV": 0.23, "final-state_part_in_r²SCAN_eV": -3.54}], "in_r²SCAN": {"bader_charge_without_and_with_the_hole_e": [-1.16, -0.7], "species'_gain_of_bader_electrons_with_the_hole": 0.34, "correction_for_the_hole's_images_already_included_eV": 2.43}}, {"line": "C 1s", "atom": "C2", "which_is": "C in CH3O, bonded to 3 H and O", "atoms_like_it_with_itself": 1, "bond_lengths_ang": {"H": [1.09, 1.1, 1.1], "O": [1.42]}, "height_over_the_clean_face's_outermost_heavy_atom_ang": 1.4, "binding_energy_eV": {"r²SCAN": 290.62, "HSE06": 290.6, "PBEsol": 290.51}, "shifts": [{"from": "free MeOH's C bonded to 3 H and O", "eV": {"r²SCAN": -1.88, "HSE06": -1.92, "PBEsol": -1.97}, "initial-state_part_in_r²SCAN_eV": 0.37, "final-state_part_in_r²SCAN_eV": -2.25}], "in_r²SCAN": {"bader_charge_without_and_with_the_hole_e": [0.49, -0.58], "species'_gain_of_bader_electrons_with_the_hole": 0.22, "correction_for_the_hole's_images_already_included_eV": 2.53}}, {"line": "Ge 3d5/2", "atom": "Ge3", "which_is": "surface Ge bonded to 3 Ge, and to O of the species", "atoms_like_it_with_itself": 1, "bond_lengths_ang": {"Ge": [2.47, 2.47, 2.49], "species O": [1.79]}, "height_over_the_clean_face's_outermost_heavy_atom_ang": -0.4, "binding_energy_eV": {"r²SCAN": 34.32, "HSE06": 34.37, "PBEsol": 34.3}, "shifts": [{"from": "the substrate's own line", "eV": {"r²SCAN": 0.52, "HSE06": 0.55, "PBEsol": 0.47}, "initial-state_part_in_r²SCAN_eV": 0.25, "final-state_part_in_r²SCAN_eV": 0.27}], "in_r²SCAN": {"bader_charge_without_and_with_the_hole_e": [0.65, 0.43], "correction_for_the_hole's_images_already_included_eV": 2.17}}, {"line": "Ge 3d5/2", "atom": "Ge4", "which_is": "surface Ge bonded to H and 3 Ge", "atoms_like_it_with_itself": 1, "bond_lengths_ang": {"H": [1.54], "Ge": [2.46, 2.46, 2.49]}, "height_over_the_clean_face's_outermost_heavy_atom_ang": -0.4, "binding_energy_eV": {"r²SCAN": 33.84, "HSE06": 33.86, "PBEsol": 33.86}, "shifts": [{"from": "the substrate's own line", "eV": {"r²SCAN": 0.04, "HSE06": 0.04, "PBEsol": 0.04}, "initial-state_part_in_r²SCAN_eV": -0.17, "final-state_part_in_r²SCAN_eV": 0.21}], "in_r²SCAN": {"bader_charge_without_and_with_the_hole_e": [0.28, -0.01], "correction_for_the_hole's_images_already_included_eV": 2.17}}], "agreement_of_the_functionals": {"shifts_whose_sign_they_agree_on": 3, "shifts_whose_sign_they_disagree_on": 0, "other_shifts_within_0.1_eV_of_zero_in_one_or_more": 1, "their_mean_span": "0.06 eV, or 4% of the shifts' mean size"}, "clean_face's_top_atoms'_binding_energies_in_r²SCAN_eV": ["Ge bonded to 3 Ge, 0.0 Å deep: 33.29", "Ge bonded to 4 Ge, 1.6 Å deep: 33.65", "Ge bonded to 3 Ge, 0.8 Å deep: 33.86"], "structure": {"about": "In Å, with z along the outward normal. The atoms with lines are numbered, and the rest of the species and the slab's nearest atoms follow.", "cell_ang": [[11.313, 0.0, 0.0], [0.0, 11.313, 0.0], [0.0, 0.0, 23.0]], "atoms": ["O1 0.00 0.00 0.00", "C2 0.99 -1.01 0.13", "Ge3 -0.46 0.46 -1.67", "Ge4 -2.22 2.22 -1.66", "H 1.94 -0.71 -0.34", "H 1.16 -1.17 1.20", "H 0.66 -1.96 -0.32", "H -2.52 2.52 -0.18", "Ge -4.07 1.10 -2.84", "Ge -1.10 4.06 -2.84", "Ge -1.30 -1.51 -2.90", "Ge 1.51 1.30 -2.90"]}, "run_times": ["the ground state of a slab in VASP, in PBEsol and then r²SCAN, with its answer to a field (78 atoms): 987 s on 16 vCPUs (AMD EPYC).", "the ground state of a slab in VASP, in PBEsol and then r²SCAN and then HSE06 (78 atoms): 1,874 s on 16 vCPUs (AMD EPYC).", "a core hole of a slab in VASP, in PBEsol and then r²SCAN, 4 runs (78 atoms): 472 to 643 s each on 16 vCPUs (AMD EPYC, Intel Xeon).", "a core hole of a slab in VASP, in PBEsol and then r²SCAN and then HSE06, 4 runs (78 atoms): 1,364 to 2,721 s each on 16 vCPUs (AMD EPYC, Intel Xeon)."]}